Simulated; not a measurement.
{"material": "amorphous Ga₁₉Ge₁₄Te₆₇", "nominal_atomic_percent": {"Ga": 19.0, "Ge": 14.0, "Te": 67.0}, "how_its_cells_were_made": "A learned potential (a NEP) cooled 6 melts of about 100 atoms (starting temperature 1200 K) at 0.7 K/ps, under 0.3 GPa, and another, PET-MAD, annealed them. VASP, in r²SCAN+rVV10 without spin, then relaxed each glass's atoms and volume at 0 K. The melts were cooled under a load, which was chosen to bring six trial glasses near their measured densities. So fast a quench leaves more disorder than a real glass has, and the composition may really crystallise or unmix.", "cell": "Number 6 of 6. One cell's values scatter about the glass's.", "atoms_in_the_cell": {"Ga": 20, "Ge": 14, "Te": 69}, "structure": {"method": "A learned potential's quench, last relaxed in r²SCAN+rVV10 by our DFT code.", "cubic_cell_side_angstrom": 15.063, "positions_angstrom": {"Ga": [[10.84, 4.48, 12.63], [4.96, 8.72, 4.16], [4.96, 2.45, 8.81], [11.63, 11.9, 8.79], [5.97, 6.8, 8.15], [3.77, 9.1, 10.57], [12.82, 0.06, 0.45], [11.16, 6.28, 8.88], [4.19, 3.46, 12.23], [2.24, 10.38, 13.32], [10.17, 10.83, 12.77], [3.86, 13.67, 3.89], [6.07, 1.65, 2.89], [14.02, 2.38, 13.53], [11.56, 10.6, 1.77], [0.49, 12.0, 9.87], [0.17, 7.52, 14.4], [7.85, 4.61, 10.82], [10.86, 3.18, 6.11], [12.17, 6.56, 0.58]], "Ge": [[6.35, 10.8, 13.66], [14.22, 8.01, 3.27], [1.63, 0.21, 7.86], [10.95, 14.52, 6.85], [8.38, 12.47, 8.38], [14.11, 10.18, 4.83], [1.35, 0.57, 0.92], [14.18, 3.71, 7.34], [0.98, 6.67, 6.65], [13.31, 0.38, 6.52], [0.51, 13.89, 13.13], [7.4, 2.92, 13.74], [4.43, 4.92, 4.72], [4.7, 4.84, 2.24]], "Te": [[6.29, 10.83, 5.01], [4.47, 8.9, 13.14], [11.68, 3.7, 8.57], [1.64, 10.84, 4.91], [14.22, 2.24, 1.16], [3.3, 6.76, 1.16], [14.65, 5.95, 1.41], [1.26, 1.3, 12.8], [6.16, 0.39, 9.88], [7.29, 8.81, 9.15], [12.42, 10.6, 14.25], [9.7, 7.18, 6.89], [11.56, 8.1, 2.65], [9.23, 1.12, 5.88], [2.55, 13.52, 9.57], [5.22, 10.68, 9.17], [2.38, 4.24, 14.01], [9.17, 11.6, 2.15], [2.89, 3.34, 10.03], [0.95, 9.71, 0.39], [13.06, 2.33, 4.84], [10.27, 11.99, 6.38], [10.79, 14.48, 1.97], [3.57, 6.86, 9.18], [0.33, 13.92, 5.73], [13.72, 6.56, 5.45], [14.85, 13.36, 0.55], [1.9, 0.46, 3.77], [6.11, 8.29, 1.75], [3.8, 1.47, 6.62], [13.8, 12.95, 11.47], [6.31, 14.15, 3.0], [8.42, 9.23, 13.89], [5.08, 12.95, 0.41], [8.86, 0.71, 0.4], [7.22, 5.39, 1.73], [6.67, 14.23, 6.98], [1.74, 6.51, 12.55], [13.42, 4.62, 12.27], [6.99, 4.32, 8.39], [3.04, 12.86, 13.05], [8.27, 9.27, 3.37], [1.2, 9.64, 10.96], [12.72, 7.89, 13.39], [4.3, 12.67, 6.32], [6.03, 2.84, 5.24], [0.1, 5.84, 9.06], [2.3, 4.42, 6.18], [13.08, 12.12, 3.3], [9.7, 6.46, 11.15], [14.03, 11.66, 7.72], [9.23, 2.53, 11.72], [10.41, 14.22, 9.42], [6.94, 12.4, 11.65], [2.57, 7.81, 3.62], [14.39, 1.25, 8.85], [6.16, 6.74, 5.5], [9.29, 13.3, 12.83], [6.1, 5.25, 12.67], [10.01, 5.3, 4.89], [3.27, 11.68, 2.29], [8.41, 2.69, 2.35], [4.16, 2.47, 1.34], [2.57, 8.77, 7.13], [13.2, 7.79, 9.5], [5.53, 1.19, 12.65], [12.12, 0.63, 13.1], [10.48, 4.68, 0.15], [10.74, 9.98, 10.28]]}}, "density": {"method": "The volume that VASP's r²SCAN+rVV10 gave after the learned potential's quench.", "known_error": "It was about 4% under the measured density in 32 chalcogenide glasses and films.", "g_per_cm3": 5.45}, "thermal_conductivity": {"method": "Calculated by the harmonic theory of Allen and Feldman, in r²SCAN+rVV10 without spin, by our plane-wave PAW DFT code. That relaxed the cell's atoms again at its volume, to 0.003 eV/Å, and found its force constants by perturbation theory, at 420 eV and Γ. They were interpolated to 4×4×4 wavevectors. The long-ranged forces of the Born charges are left out in this cell, where the filled and empty levels at that k-point, which may be a defect's, lie within 0.5 eV, and the levels there are smeared by 0.05 eV. A mode's diffusivity sums its couplings to the others by the heat flux, and we gave that sum's delta function a Gaussian's standard deviation of 0.29 meV, which is four spacings of the lower half of the modes. The modes have Bose–Einstein statistics, and the structure is frozen at every temperature. Anharmonicity, the long free paths of sound waves, any electrons' heat and a film's interfaces are left out.", "known_error": "It usually reads low, and it failed its check on changes. For about 35 chalcogenide glasses and films at room temperature, it gave a median of about 0.75 of the measured value, and 0.6 to 1.15 for eight in ten. Most bulk selenides read about 0.7, as did Ge₂Sb₂Te₅, the best-measured film, while one laboratory's films and two Te-rich glasses mostly read high. It followed the changes among bulk Ge–Ga–Se glasses, but among like tellurides it did worse than assuming none. Other temperatures are unchecked, and many such glasses soften or crystallise below 600 K.", "at_300_k_w_per_m_k": 0.136, "along_x_y_and_z_at_300_k_w_per_m_k": [0.145, 0.13, 0.133], "by_temperature_w_per_m_k": {"100 K": 0.127, "150 K": 0.133, "200 K": 0.135, "250 K": 0.136, "300 K": 0.136, "400 K": 0.137, "500 K": 0.137, "600 K": 0.137}}, "run_times": ["r²SCAN+rVV10 relaxation, perturbation theory and Allen–Feldman sums in our DFT code (103 atoms): 4,593 s on 16 vCPUs (AMD EPYC)."]}